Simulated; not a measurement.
{"formula": "C10H11NO4S", "space_group": "P-1", "property": "orbital make-up of the electronic states", "method": {"name": "r²SCAN+rVV10, with Löwdin's projections of the states", "program": "our DFT code", "known_error": "In our tests on 61 crystals, our DFT code and VASP agreed within 0.05 eV on a centre and 1 point on a share nine times in ten, but another choice of orbitals often changes a share by 10 to 60% of itself, and typically moves a centre by 0.1 eV, or by 0.3 for an early metal's d and 0.7 for a metal's p."}, "notes": ["Our DFT code projects the states on free atoms' orbitals, made orthogonal by Löwdin's method, and our own script averages over energy, so counts and shares are approximate.", "A shell's centre is the mean energy of the middle 80% of its filled states, over all its element's atoms, and its marks are the means around their 10% and 90% points. Its count includes its share of the bonds, so a formally empty shell has one too.", "Energies are from the valence-band top, and states are counted down to −12 eV. A shell may have gaps between its marks, so its centre is a mean and needn't be a level. Weight in a distant band can pull a mark far out, and the centre too.", "The shares of the highest filled and the lowest empty state are means over any states that are degenerate with them. Those within 0.3 eV can differ, since a flatter band nearby can outweigh that state.", "The rest of the states lies in shells that aren't named, such as most elements' outer s, or in no orbital, as between the atoms.", "The remaining notes are on the crystal's structure and ground state.", "In a crystal of molecules, the gap in r²SCAN+rVV10 was typically 35 to 45% narrower than by G₀W₀ in our tests."], "caution": "Some of these results are doubtful; see the notes after them.", "structure": {"cell": {"a": 6.747, "b": 9.439, "c": 9.223, "alpha": 65.02, "beta": 86.2, "gamma": 88.13}, "sites": [["C", "2i", 0.0574, 0.4146, 0.2176], ["C", "2i", 0.0463, 0.8458, 0.3706], ["C", "2i", 0.0901, 0.2792, 0.9015], ["C", "2i", 0.109, 0.6899, 0.1354], ["C", "2i", 0.1396, 0.552, 0.8193], ["C", "2i", 0.182, 0.5371, 0.1934], ["C", "2i", 0.2156, 0.4006, 0.88], ["C", "2i", 0.2599, 0.8455, 0.3085], ["C", "2i", 0.3686, 0.696, 0.4076], ["C", "2i", 0.3707, 0.9919, 0.2858], ["H", "2i", -0.0352, 0.9423, 0.2833], ["H", "2i", -0.0278, 0.7363, 0.3967], ["H", "2i", 0.0448, 0.8623, 0.4811], ["H", "2i", 0.1121, 0.2957, 0.2625], ["H", "2i", 0.1457, 0.1602, 0.9462], ["H", "2i", 0.3369, 0.5136, 0.218], ["H", "2i", 0.2909, 0.0955, 0.2071], ["H", "2i", 0.3692, 0.3781, 0.9103], ["H", "2i", 0.3775, 0.4013, 0.5526], ["H", "2i", 0.3777, 0.9962, 0.402], ["H", "2i", 0.4783, 0.0045, 0.7648], ["O", "2i", 0.2033, 0.8147, 0.7323], ["O", "2i", 0.279, 0.5731, 0.4861], ["O", "2i", 0.443, 0.6511, 0.8322], ["O", "2i", 0.4367, 0.293, 0.6024], ["N", "2i", 0.2709, 0.6813, 0.793], ["S", "2i", 0.272, 0.8447, 0.1048]], "relaxed_in": "r²SCAN+rVV10", "starting_structure": "a measured one from the Crystallography Open Database"}, "values": {"filled_shells": {"C 2p": {"electrons_per_atom": 2.8, "centre_eV": -4.85, "lower_mark_eV": -9.4, "upper_mark_eV": -1.5}, "H 1s": {"electrons_per_atom": 0.6, "centre_eV": -5.23, "lower_mark_eV": -10.1, "upper_mark_eV": -3.0}, "O 2p": {"electrons_per_atom": 4.5, "centre_eV": -4.06, "lower_mark_eV": -8.7, "upper_mark_eV": -1.5}, "N 2p": {"electrons_per_atom": 1.9, "centre_eV": -8.15, "lower_mark_eV": -8.9, "upper_mark_eV": -6.6}, "S 3p": {"electrons_per_atom": 4.0, "centre_eV": -1.98, "lower_mark_eV": -6.5, "upper_mark_eV": -0.1}}, "shares_within_0.3_eV_of_the_valence_band_top_percent": {"S 3p": 82, "C 2p": 8, "O 2p": 6, "H 1s": 1, "the rest": 3}, "shares_within_0.3_eV_of_the_conduction_band_bottom_percent": {"O 2p": 40, "C 2p": 31, "N 2p": 24, "H 1s": 1, "S 3p": 1, "the rest": 4}, "shares_of_the_highest_filled_state_percent": {"S 3p": 80, "C 2p": 9, "O 2p": 7, "H 1s": 1, "the rest": 3}, "shares_of_the_lowest_empty_state_percent": {"O 2p": 42, "C 2p": 30, "N 2p": 24, "H 1s": 1, "the rest": 3}}, "ground_state": {"method": "r²SCAN+rVV10", "program": "our DFT code", "energy_above_hull_meV_per_atom": 304, "magnetic_order": "none"}, "notes_on_the_results": {"notes": ["What a shell has below the lowest energy that is counted, as in the 2s bands of N, O and F, is left out, so its count can be short. That limit may run through a band here, so the marks and centres of H 1s may depend on it.", "The remaining notes are on the crystal's structure and ground state.", "Its volume ends 8% smaller than in the measured structure from which it began. The calculation leaves out thermal and zero-point expansion."]}, "run_times": {"this_property": ["Our DFT code, r²SCAN+rVV10 single point with density of states (54 atoms, 36 k-points, 441-point k-mesh for the density of states): 3.0 min on 16 vCPUs (Intel Xeon)."]}}